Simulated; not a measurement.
{"formula": "Ca2MgRh2Sn3", "space_group": "Cm", "property": "Mössbauer parameters", "of": {"nucleus": "119Sn"}, "method": {"name": "r²SCAN", "program": "dft", "known_error": "In our tests its isomer shifts missed 27 measured ones by 0.12 mm/s on average, and its splittings were typically a quarter off, and too large for tin(II)."}, "notes": ["The parameters are for atoms at rest. Velocities are for the γ ray of 23.87 keV. The splitting has the sign of eQVzz, for the excited level's tabulated quadrupole moment Q of −132 mb (Stone, IAEA, INDC(NDS)-0833, 2021). A site's number counts its element's sites in the structure's order.", "The isomer shift is against CaSnO₃ or SnO₂, from the density at the nucleus by a straight line that is fitted to the measured shifts of 27 sites. How well it ranks similar crystals hasn't been tested.", "Spin–orbit coupling is left out, which can move the gradients at and beside Sn. In our tests it moved some heavy elements' by next to nothing, and Bi's in Bi₂Se₃ by over half.", "Where the asymmetry is near 1, the signs and Vzz's axis say little."], "structure": {"cell": {"a": 10.588, "b": 4.4, "c": 7.597, "beta": 90.61}, "sites": [["Ca", "2a", 0, 0, 0], ["Ca", "2a", 0.1287, 0, 0.5025], ["Mg", "2a", 0.4066, 0, 0.3043], ["Rh", "2a", 0.2761, 0, 0.9921], ["Rh", "2a", 0.8524, 0, 0.5118], ["Sn", "2a", 0.4187, 0, 0.6969], ["Sn", "2a", 0.7114, 0, 0.806], ["Sn", "2a", 0.7176, 0, 0.2065]], "relaxed_in": "r²SCAN", "starting_structure": "a calculated one from the Open Quantum Materials Database"}, "values": {"sites": {"Sn1": {"isomer_shift_mm_per_s": 1.82, "quadrupole_splitting_mm_per_s": -1.48, "Vzz_1e21_V_per_m2": 17.6, "asymmetry": 0.33, "Vzz_axis": "along a"}, "Sn2": {"isomer_shift_mm_per_s": 1.87, "quadrupole_splitting_mm_per_s": -1.22, "Vzz_1e21_V_per_m2": 13.8, "asymmetry": 0.62, "Vzz_axis": "along a"}, "Sn3": {"isomer_shift_mm_per_s": 1.7, "quadrupole_splitting_mm_per_s": 0.58, "Vzz_1e21_V_per_m2": -6.22, "asymmetry": 0.92, "Vzz_axis": "along b"}}, "mean_isomer_shift_mm_per_s": 1.79}, "ground_state": {"method": "r²SCAN", "program": "dft", "energy_above_hull_meV_per_atom": 38, "magnetic_order": "none"}, "notes_on_the_results": {"notes": ["By Löwdin's projections, Sn1's valence shell holds 1.42 s and 2.94 p electrons, of which the p orbital along the axis of Vzz holds 0.85 electrons, and the two across it 1.05 each on average; Sn2's valence shell holds 1.40 s and 2.77 p electrons, of which the p orbital along the axis of Vzz holds 0.84 electrons, and the two across it 0.96 each on average; Sn3's valence shell holds 1.43 s and 3.25 p electrons, of which the p orbital along the axis of Vzz holds 1.13 electrons, and the two across it 1.06 each on average. These counts move charge from anions to cations, so they compare only between sites with like neighbours, and to about 0.03 electron. In our tests such counts followed large changes of a gradient, but not always those of about 10%. In a few test crystals an s electron was worth about +3.6 mm/s of shift, and a p electron −0.4."]}, "run_times": {"this_property": ["r²SCAN single point with electric field gradients, 2 runs (8 atoms): 27 s (1,080 k-points) and 52 s (2,240 k-points) on 16 vCPUs (AMD EPYC).", "r²SCAN single point (8 atoms, 540 k-points): 21 s on 16 vCPUs (AMD EPYC).", "Together these used 27 vCPU-minutes."]}}